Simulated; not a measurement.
{"formula": "Ag12Au3In", "space_group": "P4/mmm", "property": "electric field gradients and quadrupole couplings", "method": {"name": "r²SCAN", "program": "dft", "known_error": "In our tests on 74 crystals, 83 quadrupole couplings of various elements lay typically 10% from the measured ones, and within 25% four times in five, though small ones can be far off."}, "notes": ["Spin–orbit coupling is left out, which can move the gradients at and beside Au and In. In our tests it moved some heavy elements' by next to nothing, and Bi's in Bi₂Se₃ by over half."], "caution": "Some of these results are doubtful; see the notes after them.", "values": {"sites": null}, "structure": {"cell": {"a": 4.134, "c": 16.445}, "sites": [["Ag", "1a", 0, 0, 0], ["Ag", "1b", 0, 0, 0.5], ["Ag", "2g", 0, 0, 0.2469], ["Ag", "4i", 0, 0.5, 0.1233], ["Ag", "4i", 0, 0.5, 0.3708], ["Au", "1c", 0.5, 0.5, 0], ["Au", "2h", 0.5, 0.5, 0.2461], ["In", "1d", 0.5, 0.5, 0.5]], "relaxed_in": "r²SCAN", "starting_structure": "a calculated one from the Alexandria database"}, "ground_state": {"method": "r²SCAN", "program": "dft", "energy_above_hull_meV_per_atom": 14, "magnetic_order": "none"}, "notes_on_the_results": {"notes": ["The gradients are for atoms at rest. Vzz is the tensor's principal value of largest size, in 10²¹ V/m², and η its asymmetry. C_Q is the size of eQVzz/h, for ¹⁹⁷Au, which has spin 3/2 and Q = +547 mb (Stone, IAEA, INDC(NDS)-0833, 2021). A site's number counts its element's sites in the structure's order. None is given as a value, since a gradient at Au didn't settle.", "The gradient at Au1 didn't settle, since its Vzz of about −0.55 changes by 1.91 on a coarser mesh of k-points.", "The gradient at Au2 didn't settle, since its Vzz of about −0.11 changes by 1.50 on a coarser mesh of k-points.", "Vzz at other sites: Ag1 +2.11, Ag2 −3.25, Ag3 +1.81, Ag4 +2.37, Ag5 −0.39, In −0.73. Vzz at Ag1, Ag3, Ag5 and In is unsure, since it changes much with the k-points.", "At another element's site that isn't called unsure, a coarser mesh of k-points may change the gradient by up to a quarter, or by 0.04 × 10²¹ V/m² where it is small."]}, "run_times": {"this_property": ["r²SCAN single point with electric field gradients (16 atoms, 676 k-points, 800 eV cutoff): 52 s on 16 vCPUs (AMD EPYC).", "r²SCAN single point with electric field gradients (16 atoms, 288 k-points, 800 eV cutoff): 2.5 min on 4 vCPUs (Intel Xeon).", "Together these used 24 vCPU-minutes."]}}